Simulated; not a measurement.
{"formula": "Sr2Rh3Ir", "space_group": "R-3m", "property": "surface energy and work function", "of": {"face": "(0 1 -1 2)", "termination": "half a plane of RhIr, with Sr at 0.97 Å beneath it as cut"}, "method": {"name": "r²SCAN on a slab", "program": "dft", "known_error": "In our r²SCAN tests on four faces of Fe and Ni, work functions were 0.25 to 1.0 eV too low, and Fe's mean surface energy matched measurement; other magnets' are untested."}, "notes": ["The slab was started in the crystal's magnetic order, and no other was tried at the face.", "The surface stress is rough: in our test on one face of a metal, it went from 0.8 to 1.9 N/m with the mesh and the thickness.", "The moments are sizes, for each element's outermost atoms, however deep those lie. Each is within a sphere whose radius is about 0.4 of its atom's shortest bond, so a change in that bond at the face changes the value by that alone.", "The cut leaves half of one plane on each side, and a face that ends in a whole plane can have very different values.", "The slab is bare and stoichiometric. A learned potential (PET-OMat) chose its cut and starting positions, from which r²SCAN relaxed it. A reconstruction may have been missed, and no other thickness was tried.", "The values leave out spin–orbit coupling.", "The remaining notes are on the crystal's structure and ground state.", "The magnetic orders were compared without spin–orbit coupling, which is strong on Ir, and can change which is lowest."], "caution": "The crystal's structure or ground state is in some doubt; see the notes after the results.", "structure": {"cell": {"a": 5.49, "c": 13.092}, "sites": [["Sr", "6c", 0, 0, 0.3744], ["Rh", "9d", 0.5, 0, 0.5], ["Ir", "3a", 0, 0, 0]], "relaxed_in": "r²SCAN", "starting_structure": "a calculated one from the Alexandria database", "slab": {"atoms": 36, "thickness_A": 11.5, "surface_cell": {"a": 5.39, "b": 10.98, "gamma": 90.0}}}, "values": {"surface_energy_J_per_m2": 1.39, "work_function_eV": 3.28, "tensile_surface_stress_averaged_over_directions_N_per_m": 1.6, "outer_atoms_move_out_from_slab_middle_A": {"Rh": -0.23, "Ir": -0.4}, "moment_within_spheres_of_topmost_atoms_μB": {"Ir": 0.47}, "their_moment_within_spheres_in_the_crystal_μB": {"Ir": 0.34}}, "ground_state": {"method": "r²SCAN", "program": "dft", "energy_above_hull_meV_per_atom": 7, "magnetic_order": "ferromagnetic", "kind_of_order_is_decided_in_this_method": false}, "notes_on_the_results": {"notes": ["The cut breaks 23.6 Sr–Rh (3.15 to 3.20 Å), 10.1 Sr–Ir (3.22 Å), 6.8 Rh–Ir (2.70 Å), 6.8 Rh–Rh (2.75 Å) and 6.8 Sr–Sr (3.29 to 3.35 Å) bonds per nm², for the two new faces together.", "Another cut of this face gives 1.45 J/m², as the mean of its two sides.", "Another cut of this face gives 1.37 J/m².", "The remaining notes are on the crystal's structure and ground state.", "The magnetic order is undecided, since the lowest states are too close to rank with confidence. DFT often gives a metal weak moments that the real one lacks, so this one's may not be real.", "Spin–orbit coupling takes the ground state's largest spin moment from 0.35 to 0.24 μB."]}, "run_times": {"this_property": ["The learned potential PET-OMat, first guess at the structure, which DFT may not use (6 atoms): 12 s on 4 vCPUs (AMD EPYC).", "The learned potential PET-OMat, screening and relaxations of candidate slabs, 3 runs (at most 96 atoms): from 32 s (1 face) to 2.2 min (12 faces) on 16 vCPUs, summing to 3.7 min.", "r²SCAN relaxation in a fixed cell, 9 runs (spin-polarised, cell with vacuum): from 75 s (18 atoms, 49 k-points, 4 steps) to 9.9 min (36 atoms, 28 k-points, 10 steps) on 16 vCPUs (Intel Xeon), summing to 39 min.", "r²SCAN single point, 14 runs: from 20 s (6 atoms, 1,500 k-points, spin-polarised) to 5.0 min (36 atoms, 60 k-points, spin-polarised, cell with vacuum) on 16 vCPUs, summing to 36 min.", "r²SCAN single point (6 atoms, 1,870 k-points): 2.2 min on 4 vCPUs (Intel Xeon).", "Together these used 21 vCPU-hours.", "These runs were for 7 cuts of its faces together."]}}